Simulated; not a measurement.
{"formula": "Ba2SrAu6", "space_group": "P6/mmm", "property": "Mössbauer parameters", "of": {"nucleus": "197Au"}, "method": {"name": "r²SCAN", "program": "dft", "known_error": "Those of linear gold(I) were 11 to 38% too small, and those of square-planar gold(III) up to 1.9 mm/s off, most of all where the measured one is near zero."}, "notes": ["Spin–orbit coupling is left out, which can move the gradients at and beside Au. In our tests it moved some heavy elements' by next to nothing, and Bi's in Bi₂Se₃ by over half.", "The line was fitted to shifts from −1.47 to +2.45 mm/s, so one outside that range may be further off."], "structure": {"cell": {"a": 8.326, "c": 4.118}, "sites": [["Ba", "2c", "1/3", "2/3", 0], ["Sr", "1a", 0, 0, 0], ["Au", "6k", 0.3311, 0, 0.5]], "relaxed_in": "r²SCAN", "starting_structure": "a calculated one from the Alexandria database"}, "values": {"sites": {"Au": {"isomer_shift_mm_per_s": null, "quadrupole_splitting_mm_per_s": 2.85, "Vzz_1e21_V_per_m2": 26.8, "asymmetry": 0.12, "Vzz_axis": "along c"}}}, "ground_state": {"method": "r²SCAN", "program": "dft", "energy_above_hull_meV_per_atom": 9, "magnetic_order": "none"}, "notes_on_the_results": {"notes": ["The parameters are for atoms at rest. Velocities are for the γ ray of 77.3 keV. The splitting has the sign of eQVzz, for the ground level's tabulated quadrupole moment Q of +547 mb (Stone, IAEA, INDC(NDS)-0833, 2021).", "At Au the isomer shift comes out as +5.18 mm/s.", "By Löwdin's projections in the DFT code, Au's d orbitals hold 9.75 electrons, and dxy + dx²−y² − (dxz + dyz)/2 − dz² is −0.01, with z along the axis of Vzz. These counts move charge from anions to cations, so they compare only between sites with like neighbours, and to about 0.03 electron. A positive imbalance makes Vzz more positive, but uneven p orbitals, which aren't counted, often outweigh it.", "The isomer shift is against a source in Pt, from the density at the nucleus by a straight line that is fitted to the measured shifts of 12 sites. It misses those by nearly a fifth of their range, so the shift isn't given as a value."]}, "run_times": {"this_property": ["r²SCAN single point with electric field gradients (9 atoms, 2,000 k-points): 2.0 min on 4 vCPUs (Intel Xeon).", "r²SCAN single point with electric field gradients on a coarser k-mesh as a check (9 atoms, 1,024 k-points): 72 s on 4 vCPUs (Intel Xeon).", "r²SCAN single point (9 atoms, 432 k-points): 25 s on 4 vCPUs (AMD EPYC).", "Together these used 15 vCPU-minutes."]}}